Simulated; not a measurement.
{"formula": "RbCoRuCl6", "space_group": "C2", "property": "refractive index and optical absorption", "method": {"name": "r²SCAN+U+rVV10 by independent particles, moved to HSE06's gap, without excitons, local fields, phonons or spin–orbit coupling", "program": "dft", "known_error": "We have no test on magnets, and in our tests on 54 other crystals with direct gaps over 1.2 eV, it missed the refractive index measured below the gap by 3% on average."}, "notes": ["The onsets share the error of HSE06's gap. In our tests on 44 magnetic insulators of 3d metals, HSE06 missed the measured gap, mostly an edge of absorption, by 0.7 eV on average, and was usually too wide.", "The remaining notes are on the crystal's structure and ground state.", "The crystal's structure is within 0.1 Å of space group P312.", "r²SCAN+U+rVV10 can choose the wrong magnetic order, or give one to a crystal that really has none.", "With a U, an order of the d orbitals can distort a crystal far more than it really does."], "caution": "Some of these results are doubtful; see the notes after them.", "values": {"refractive_index_at_long_wavelengths": 1.83, "electronic_permittivity": 3.35, "refractive_index_at_589_nm": 1.92, "refractive_index_at_589_nm_by_polarisation": {"at 11° from c": 1.84, "at 11° from a": 1.94, "along b": 1.98}, "birefringence_at_long_wavelengths": 0.08, "birefringence_at_589_nm": 0.138, "abbe_number": null, "onset_of_direct_absorption_at_1_per_μm_eV": 2.23, "onset_above_band_gap_eV": 0.12, "onset_of_direct_absorption_at_10_per_μm_eV": 3.7, "direct_absorption_at_589_nm_per_μm": 0, "efficiency_of_an_ideal_solar_cell_0.5_μm_thick_by_direct_absorption_percent": 9.5}, "structure": {"cell": {"a": 6.212, "b": 10.74, "c": 7.334, "beta": 90.46}, "sites": [["Rb", "2a", 0, 0, 0], ["Co", "2b", 0, 0.6691, 0.5], ["Ru", "2b", 0, 0.3334, 0.5], ["Cl", "4c", 0.1293, 0.4975, 0.689], ["Cl", "4c", 0.1737, 0.1872, 0.6869], ["Cl", "4c", 0.1869, 0.8223, 0.6853]], "relaxed_in": "r²SCAN+U+rVV10 (U = 2.3 eV on Co)", "starting_structure": "a calculated one from the Alexandria database"}, "ground_state": {"method": "r²SCAN+U+rVV10", "program": "dft", "energy_above_hull_meV_per_atom": 50, "magnetic_order": "antiferromagnetic", "kind_of_order_is_decided_in_this_method": false}, "notes_on_the_results": {"notes": ["Every transition is moved up by 1.47 eV, which makes the least direct gap 2.11 eV, as in HSE06. That is also its band gap.", "The transition across r²SCAN+U+rVV10's least direct gap is forbidden or nearly so: its Kane energy 2|p|²/m is under 0.01 eV. No transition at that point up to 3.0 eV higher has a mean Kane energy of 1 eV.", "Some polarisation reaches 1 per μm at 2.22 eV, but from 2.75 to 3.26 eV none does, and only at 3.71 eV do they all. The first polarisation lies along a and the last at 29° from c, 63° apart. In between, the strongest absorption falls back to 0.00 per μm, at 2.90 eV.", "Up to 9 eV, the mean ε₂, smoothed by 0.1 eV, has peaks of 0.47 at 2.6 eV, 0.81 at 3.7 eV, 1.1 at 4.7 eV and 4.2 at 6.4 eV.", "The mean index rises by 0.1070 from 656 to 486 nm, for an Abbe number of 8.6, which doesn't count, since the crystal absorbs at or near those wavelengths.", "Sunlight (AM1.5G) offers 12.3 mA/cm² above the band gap of 2.11 eV, of which a film 500 nm thick on a mirror, with no reflection at its front, absorbs 5.8. With only the radiative loss of a perfect absorber with that gap, a film's efficiency would be 9.5%. That is as uncertain as the absorption near the edge.", "The shift exceeds the gap that it corrects, so the strength of the absorption near the edge is uncertain. Where that absorption is strong, the index is uncertain too, even at long wavelengths. In a magnet one shift for all transitions is crude, and those within an ion's own shell, which colour many such crystals, are missing.", "A weaker band lies below the main absorption, and the onset at 1 per μm may be either's.", "The remaining notes are on the crystal's structure and ground state.", "The crystal's relaxation began in space group P312 with 9 atoms in the primitive cell, and didn't keep that symmetry.", "The magnetic order is undecided, since the lowest states are too close to rank with confidence.", "The gap depends on the order: in r²SCAN+U+rVV10 and on the same k-points, another state, with a net moment of 2.0 μB per formula unit, has a gap that is 0.12 eV narrower.", "The crystal has moments on Ru, which has no U, and in our tests on such compounds the gap in r²SCAN+U+rVV10 was typically a third of HSE06's.", "The ground state leaves out spin–orbit coupling, which is strong on Ru, and can change or remove the moments, and with them the order and any gap."]}, "run_times": {"this_property": ["HSE06 single point with band energies (18 atoms, 18 k-points, bands at 4 k-points, spin-polarised): 2.5 min on 16 vCPUs (Intel Xeon).", "r²SCAN+U+rVV10 single point with independent-particle optics (18 atoms, 80 k-points, 20-point k-mesh for the optics, 192 bands, k·p interpolation between the k-points, spin-polarised): 97 s on 16 vCPUs (Intel Xeon).", "r²SCAN+U+rVV10 single point with independent-particle optics (18 atoms, 80 k-points, 1 k-point for the optics, 48 empty bands, spin-polarised): 86 s on 16 vCPUs (Intel Xeon).", "Together these used 88 vCPU-minutes."]}}